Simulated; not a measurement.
{"formula": "Ac3InGa5O14", "space_group": "P321", "property": "electric field gradients and quadrupole couplings", "method": {"name": "r²SCAN", "program": "dft", "known_error": "In our tests on 74 crystals, none a known magnet or with a U, 83 quadrupole couplings lay typically 10% from the measured ones, but small ones can be far off, and in four salts with nearly degenerate d orbitals Fe's Mössbauer splittings were mostly 1.6 to 3 times too large."}, "notes": ["The gradients are for atoms at rest. Vzz is the tensor's principal value of largest size. A coupling is the size of eQVzz/h, for the isotope's tabulated quadrupole moment Q (Stone, IAEA, INDC(NDS)-0833, 2021). A site's number counts its element's sites in the structure's order.", "Spin–orbit coupling is left out, which can move the gradients at and beside In. In our tests it moved some heavy elements' by next to nothing, and Bi's in Bi₂Se₃ by over half.", "We haven't compared a gradient at Ac with measurement, so the known error doesn't cover it.", "The gradients are those of the magnetic state, whose order, uneven filling of the orbitals or slight distortion can give a site a gradient or an asymmetry that the structure's symmetry forbids. Where it makes a site's atoms differ, the largest is given. An NQR line leaves out the hyperfine field of that order, which would split it.", "The remaining notes are on the crystal's structure and ground state.", "Without a U, r²SCAN can turn an insulating oxide or halide with moments into a metal.", "r²SCAN can give a metal moments that are too large, or that the real one lacks, and can choose the wrong order."], "caution": "Some of these results are doubtful; see the notes after them.", "structure": {"cell": {"a": 8.434, "c": 5.259}, "sites": [["In", "1a", 0, 0, 0], ["Ga", "2d", "1/3", "2/3", 0.4727], ["Ga", "3f", 0.755, 0, 0.5], ["Ac", "3e", 0.4274, 0, 0], ["O", "2d", "1/3", "2/3", 0.8168], ["O", "6g", 0.0863, 0.2297, 0.7499], ["O", "6g", 0.1522, 0.694, 0.3137]], "relaxed_in": "r²SCAN", "starting_structure": "a guess, made by putting other elements into another crystal's structure, and relaxing or resizing it with learned potentials"}, "values": {"sites": {"In": {"Vzz_1e21_V_per_m2": -5.04, "asymmetry": 0.0, "isotope": "115In", "quadrupole_coupling_size_MHz": 94.2, "highest_NQR_line_MHz": 15.7}, "Ga1": {"Vzz_1e21_V_per_m2": -5.1, "asymmetry": 0.0, "Vzz_axis": "along c (towards a neighbouring O)", "isotope": "69Ga", "quadrupole_coupling_size_MHz": 21.1, "highest_NQR_line_MHz": 10.5}, "Ga2": {"Vzz_1e21_V_per_m2": -7.28, "asymmetry": 0.06, "Vzz_axis": "at 24° to its shortest bond (to O)", "isotope": "69Ga", "quadrupole_coupling_size_MHz": 30.1, "highest_NQR_line_MHz": 15.1}, "Ac": {"Vzz_1e21_V_per_m2": 17.5, "asymmetry": 0.58}, "O1": {"Vzz_1e21_V_per_m2": 6.25, "asymmetry": 0.0, "isotope": "17O", "quadrupole_coupling_size_MHz": 3.87, "highest_NQR_line_MHz": 1.16}, "O2": {"Vzz_1e21_V_per_m2": -6.01, "asymmetry": 0.88, "isotope": "17O", "quadrupole_coupling_size_MHz": 3.72, "highest_NQR_line_MHz": 1.0}, "O3": {"Vzz_1e21_V_per_m2": 5.3, "asymmetry": 0.79, "isotope": "17O", "quadrupole_coupling_size_MHz": 3.28, "highest_NQR_line_MHz": 0.898}}}, "ground_state": {"method": "r²SCAN", "program": "dft", "energy_above_hull_meV_per_atom": 44, "magnetic_order": "ferromagnetic"}, "notes_on_the_results": {"notes": ["By Löwdin's projections, Ga1's p orbital along the axis of Vzz holds 0.46 electrons, and the two across it 0.43 each on average; Ga2's p orbital along the axis of Vzz holds 0.44 electrons, and the two across it 0.42 each on average. These counts move charge from anions to cations, so they compare only between sites with like neighbours, and to about 0.03 electron. In our tests an imbalance of under 0.2 electron followed the gradient poorly.", "At In, Ac, O1, O2 and O3, a coarser mesh of k-points may change the gradient by up to a quarter, or by 0.04 × 10²¹ V/m² where it is small.", "Where the asymmetry is near 1, Vzz's sign and axis say little.", "The remaining notes are on the crystal's structure and ground state.", "The ground state's Fermi level lies less than 0.1 eV below a gap of about 3.7 eV, with 1 hole between them for every 23 atoms. A functional without exact exchange, or a high symmetry, can spread out a carrier that the real crystal traps."]}, "run_times": {"this_property": ["r²SCAN single point with electric field gradients, 2 runs (23 atoms, spin-polarised): 2.4 min (288 k-points) and 3.1 min (576 k-points) on 16 vCPUs (Intel Xeon).", "r²SCAN single point (23 atoms, 288 k-points, spin-polarised): 2.1 min on 16 vCPUs (Intel Xeon).", "Together these used 2.0 vCPU-hours."]}}